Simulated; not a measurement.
{"formula": "Rb2K2OI2", "space_group": "I4/mmm", "property": "point defect", "of": {"defect": "Ho on K's site"}, "method": {"name": "HSE06 supercell at one k-point, with the atoms held where r²SCAN+rVV10 left them after a search in PBEsol, and corrected for its size, with the 4f electrons of Ho held in the core, as many as Ho³⁺ has", "program": "VASP 6.6.1, with our DFT code for the band gap and the permittivities, and pydefect 0.10.1 for the correction", "known_error": "This sort of defect wasn't checked systematically, but donors' levels deeper than 0.1 eV were 0.3 eV from measured ones on average, and anion vacancies' 0.5 eV; any level at which the 4f shell of Ho gains or loses an electron is missing, and so is any charge that needs one."}, "notes": ["Charges from +2 to 0 were calculated, in a supercell of 56 atoms whose images lie 10.6 Å apart. There, at one mean-value k-point, away from Γ, VASP relaxed eight defect structures with PBEsol, and then, with r²SCAN+rVV10, the best at each charge that the defect held. A relaxation stops, often at its first step in the second functional, once it is predicted to gain under 4 meV more in the first or 8 meV in the second, and that gain is counted. One that runs out of steps may have up to 50 meV left. The size correction (after Kumagai and Oba) uses a static permittivity of 5.6 to 6.0 by axis.", "VASP then ran HSE06 on three of the defect's structures and on the perfect cell, with the atoms held. Those are the states that were stable in r²SCAN or might become so, and the hybrid hasn't tested any other charge. The valence-band top is the perfect cell's highest level, moved by r²SCAN's step from its k-point to the true top, and the gap of 2.4 eV is HSE06's by our DFT code. These values leave out spin–orbit coupling, which hardly changes the ground state's gap.", "Only the nearest neighbours are listed, so longer bonds may be left out.", "The remaining notes are on the crystal's structure and ground state.", "The gap in r²SCAN+rVV10 is typically 20 to 30% too narrow, by our tests."], "caution": "Some of these results are doubtful; see the notes after them.", "values": {"host_band_gap_eV": 2.44, "stable_charges": [2, 1, 0], "further_charges_may_be_stable": true, "transition_levels": [{"charges": "+2/+1", "above_valence_band_eV": 1.53, "below_conduction_band_eV": 0.91}, {"charges": "+1/0", "above_valence_band_eV": 2.02, "below_conduction_band_eV": 0.42}]}, "structure": {"cell": {"a": 5.289, "c": 17.948}, "sites": [["Rb", "4e", 0, 0, 0.1495], ["K", "4c", 0, 0.5, 0], ["O", "2a", 0, 0, 0], ["I", "4e", 0, 0, 0.3583]], "relaxed_in": "r²SCAN+rVV10", "starting_structure": "a calculated one, made by putting other elements into a structure from the Materials Project or the Crystallography Open Database and relaxing it with the learned potential PET-OMat"}, "ground_state": {"method": "r²SCAN+rVV10", "program": "our DFT code", "energy_above_hull_meV_per_atom": 0, "magnetic_order": "none"}, "notes_on_the_results": {"notes": ["As the Fermi level rises through the gap, the defect's charge goes from +2 to +1, then 0. (+2/+1) lies 1.53 eV above the valence-band top and 0.91 eV below the conduction-band bottom. (+1/0) lies 2.02 eV above the valence-band top and 0.42 eV below the conduction-band bottom. No negative state was found to be stable in the gap.", "Counting from the valence-band top, the study from r²SCAN+rVV10's energies, in the same gap, has (+2/+1) at 1.48 eV; (+1/0) at 2.21 eV.", "At a charge of +2, it has 2 O at 2.11 Å and 4 I at 3.34 Å, where K had 2 O at 2.64 Å and 4 I at 3.67 Å. At a charge of +1, with one unpaired electron and 66% of the atoms' spin on one Ho, it has 2 O at 2.13 Å and 4 I at 3.55 Å, where K had 2 O at 2.64 Å and 4 I at 3.67 Å. At a charge of 0, it has 2 O at 2.12 Å, where K had 2 O at 2.64 Å and 4 I at 3.67 Å (of which 4 I are now 3.94 to 3.99 Å away).", "The 4f electrons of Ho are held in the core, so any band edge, level or trapping that they would bring is left out. No run was made at a negative charge, since the search stops where PBEsol shows no level of the defect's own for more electrons, so such a state isn't ruled out.", "HSE06 often makes so wide a gap too narrow, by a few tenths of an eV or, in the widest, by over 2 eV, so levels may lie further from one edge or both than is given, and one just inside the true gap may be missed."]}, "run_times": {"this_property": ["Our DFT code, r²SCAN single point, 2 runs (7 atoms): 6 s (147 k-points) and 7 s (36 k-points) on 4 vCPUs.", "Our DFT code, r²SCAN single point with band energies, 3 runs (7 atoms): from 5 s (36 k-points, bands at 4 k-points) to 11 s (72 k-points, bands at 4 k-points) on 4 vCPUs, summing to 27 s.", "Our DFT code, HSE06 single point (7 atoms, 75 k-points): 34 s on 16 vCPUs (Intel Xeon).", "Our DFT code, r²SCAN DFPT Γ-point phonons, permittivity and Born charges with their ground state (7 atoms, 75 k-points, further k-points of its own for the field's response): 29 s on 16 vCPUs (Intel Xeon).", "pydefect, finite-size charge corrections, 9 runs: 2 to 3 s each on 4 vCPUs (AMD EPYC), summing to 24 s.", "Its runs, timed or not, include those on the perfect crystal, and the semilocal search for the defect's structures."]}}